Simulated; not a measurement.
{"formula": "Rb2CuMnS4", "space_group": "Fddd", "property": "magnetic ground state among collinear orders", "method": {"name": "r²SCAN+rVV10", "program": "dft", "known_error": "On insulators without a U in our tests, it told rightly whether a magnet has a net moment or is an antiferromagnet in 124 of 135, missed measured ordered moments by 0.4 μB on average, and gave an order to 9 of 22 that really have none. Its competing phases and elements may have used any of our builds. Put on one zero, their energies agreed within 0.13 meV per atom in nine of ten, but about one magnetic run in fifty ended in another state."}, "notes": ["The moments are spins alone, and a site's is that within a sphere whose radius is about 0.4 of its atom's shortest bond."], "caution": "Some of these results are doubtful; see the notes after them.", "structure": {"origin_choice": 2, "cell": {"a": 5.483, "b": 12.918, "c": 22.981}, "sites": [["Rb", "16g", 0.125, 0.125, 0.3027], ["Cu", "8a", 0.125, 0.125, 0.125], ["Mn", "8b", 0.125, 0.125, 0.625], ["S", "32h", 0.106, 0.2808, 0.8221]], "relaxed_in": "r²SCAN+rVV10", "starting_structure": "a calculated one from the Alexandria database"}, "values": {"magnetic_order": "ferromagnetic", "kind_of_order_is_decided_in_this_method": true, "net_moment_μB_per_formula_unit": 2.0, "magnetisation_T": 0.11, "site_moments_μB": {"Cu": -0.09, "Mn": 2.11, "S": -0.04}, "list_of_orders": [{"order": "parallel spins", "energy_meV_per_magnetic_atom": 0}, {"order": "spins opposed in none of the Mn–Mn pairs at 5.48 Å, half at 6.73 Å and none at 7.02 Å", "energy_meV_per_magnetic_atom": 2.8}, {"order": "spins opposed in none of the Mn–Mn pairs at 5.48 Å, half at 6.73 Å and all at 7.02 Å", "energy_meV_per_magnetic_atom": 4.9}, {"order": "spins opposed in all of the Mn–Mn pairs at 5.48 Å, 1/4 at 6.73 Å and half at 7.02 Å", "energy_meV_per_magnetic_atom": 5.5}]}, "ground_state": {"method": "r²SCAN+rVV10", "program": "dft", "energy_above_hull_meV_per_atom": 37}, "notes_on_the_results": {"notes": ["By their coarse meshes of k-points, the list's energies can be several meV off.", "This is the lowest state found from 12 collinear starts. The list's distances and energies, per Mn, are from rougher runs with fewer k-points, on the structure relaxed from parallel spins. With the full k-points, and relaxed only where that promised a gain, the best other state lies 2.9 meV per Mn higher. The list leaves out further states, from +5.9 up.", "Calculated moments can open a gap as narrow as this crystal's in one that is really a metal, as r²SCAN's do in TaSe₂, though a real gap may also be wider."]}}